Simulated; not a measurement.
{"formula": "Ba2CaF6", "space_group": "Immm", "property": "point defect", "of": {"defect": "interstitial H"}, "method": {"name": "DD-RSH-CAM supercell at one k-point, with the atoms held where r²SCAN left them after a search in PBEsol, and corrected for its size", "program": "VASP 6.6.1, with our DFT code for the band gap and the permittivities, and pydefect 0.10.1 for the correction", "known_error": "Hydrogen's levels were 0.13 eV from measured ones on average in eight semiconductors, though in wide gaps it came out deep where a shallow state is also seen."}, "notes": ["Charges from +1 to −1 were calculated, in a supercell of 72 atoms whose images lie 10.3 Å apart. There, at one mean-value k-point, away from Γ, VASP relaxed eleven defect structures with PBEsol, and then, with r²SCAN, the best at each charge that the defect held. A relaxation stops, often at its first step in the second functional, once it is predicted to gain under 4 meV more in the first or 8 meV in the second, and that gain is counted. One that runs out of steps may have up to 50 meV left. The size correction (after Kumagai and Oba) uses a static permittivity of 7.6 to 11.1 by axis.", "Only its likeliest places were calculated, so a lower one may have been missed. Only the nearest neighbours are listed, so longer bonds may be left out.", "In our tests on seven alkali halides, DD-RSH-CAM's gap was within 0.45 eV of the measured one in five, and 0.8 and 1.3 eV too wide in the two fluorides. So this gap may be too wide, and levels may lie nearer one edge or both than is given.", "The remaining notes are on the crystal's structure and ground state.", "The gap of a halide in r²SCAN is typically 25 to 35% too narrow, by our tests."], "caution": "Some of these results are doubtful; see the notes after them.", "structure": {"cell": {"a": 4.219, "b": 5.993, "c": 12.493}, "sites": [["Ba", "4i", 0, 0, 0.3368], ["Ca", "2a", 0, 0, 0], ["F", "4h", 0, 0.278, 0.5], ["F", "8l", 0, 0.2347, 0.1536]], "relaxed_in": "r²SCAN", "starting_structure": "a calculated one from the Alexandria database"}, "values": {"host_band_gap_eV": 12.35, "stable_charges": [1, -1], "transition_levels": [{"charges": "+1/-1", "above_valence_band_eV": 8.57, "below_conduction_band_eV": 3.78}]}, "ground_state": {"method": "r²SCAN", "program": "our DFT code", "energy_above_hull_meV_per_atom": 43, "magnetic_order": "none"}, "notes_on_the_results": {"notes": ["VASP then ran DD-RSH-CAM on three of the defect's structures and on the perfect cell, with the atoms held. Those are the states that were stable in r²SCAN or might become so, and the hybrid hasn't tested any other charge. The valence-band top is the perfect cell's highest level, moved by r²SCAN's step from its k-point to the true top, and the gap of 12.4 eV is DD-RSH-CAM's by our DFT code. DD-RSH-CAM's share of exact exchange falls from 100% at short range to 44% at long range, which is the inverse of the crystal's electronic permittivity, and is half way between at 0.3 Å.", "As the Fermi level rises through the gap, the defect's charge goes from +1 to −1. (+1/−1) lies 8.57 eV above the valence-band top and 3.78 eV below the conduction-band bottom. It takes more than one electron at once (negative U), and there the charge 0 lies 1.10 eV higher.", "Counting from the valence-band top, the study from r²SCAN's energies, in HSE06's gap of 8.7 eV, has (+1/−1) at 5.73 eV. That puts (+1/−1) 2.93 eV below HSE06's conduction-band bottom.", "At a charge of +1, it has 2 F at 1.13 Å. At a charge of −1, it has 8 F at 2.63 to 2.86 Å, 2 Ca at 2.75 to 3.01 Å and 4 Ba at 2.80 Å.", "At a charge of +1, DD-RSH-CAM leaves a force of 0.9 eV/Å, net of any in the perfect cell, on an atom, so that state might gain up to some tenths of an eV by relaxing."]}, "run_times": {"this_property": ["Our DFT code, r²SCAN DFPT permittivity and Born charges with their ground state (9 atoms, 64 k-points, further k-points of its own for the field's response): 10 s on 16 vCPUs (AMD EPYC).", "Our DFT code, RPA@r²SCAN dielectric matrix at one q-point with its ground state (9 atoms, 9 k-points, 659 empty bands, 150 eV screening cutoff): 27 s on 16 vCPUs (Intel Xeon).", "Our DFT code, DD-RSH-CAM single point (9 atoms, 48 k-points): 30 s on 16 vCPUs (Intel Xeon).", "Our DFT code, DD-RSH-CAM's screened stand-in single point with band energies (9 atoms, 48 k-points, bands at 5 k-points): 51 s on 16 vCPUs (Intel Xeon).", "Our DFT code, r²SCAN single point (9 atoms, 64 k-points): 6 s on 4 vCPUs (Intel Xeon).", "Our DFT code, HSE06 single point with band energies (9 atoms, 48 k-points, bands at 5 k-points): 29 s on 16 vCPUs (AMD EPYC).", "Our DFT code, r²SCAN single point with band energies (9 atoms, 135 k-points, bands at 4 k-points): 9 s on 4 vCPUs (Intel Xeon).", "Our DFT code, r²SCAN DFPT Γ-point phonons, permittivity and Born charges with their ground state (9 atoms, 64 k-points, further k-points of its own for the field's response): 17 s on 16 vCPUs (AMD EPYC).", "pydefect, finite-size charge corrections, 13 runs: 2 to 3 s each on 4 vCPUs, summing to 29 s.", "Its runs, timed or not, include those on the perfect crystal, and the semilocal search for the defect's structures."]}}